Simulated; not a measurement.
{"formula": "BaGa3Ge", "space_group": "I4mm", "property": "plasma frequency and Fermi velocity", "method": {"name": "r²SCAN", "program": "The DFT code and BoltzTraP2 26.3.1", "known_error": "In our tests on 28 metals, its plasma frequencies missed the measured ones by 13% in the median and were mostly too high, most of all in the magnets Fe and FeSn, at 1.7 and 2.6 times the measured."}, "notes": ["BoltzTraP2 interpolated the bands from 399 irreducible k-points. The sums over the Fermi surface are at 300 K, without spin–orbit coupling. The plasma frequency is Drude's, unscreened. All electrons are taken to have one mean free path λ, which isn't calculated. Correlations that make electrons heavier are left out."], "structure": {"cell": {"a": 4.696, "c": 10.278}, "sites": [["Ba", "2a", 0, 0, 0], ["Ga", "2a", 0, 0, 0.3687], ["Ga", "4b", 0, 0.5, 0.2484], ["Ge", "2a", 0, 0, 0.6211]], "relaxed_in": "r²SCAN", "starting_structure": "a calculated one from the Alexandria database"}, "values": {"plasma_frequency_eV": 4.67, "rms_fermi_velocity_1e5_m_per_s": 9.89, "resistivity_times_mean_free_path_1e-16_ohm_m2": 23.8, "lowest_plasma_frequency_eV": 1.85, "highest_plasma_frequency_eV": 5.56, "resistivity_times_mean_free_path_along_best_axis_1e-16_ohm_m2": 17.2, "resistivity_times_mean_free_path_along_worst_axis_1e-16_ohm_m2": 102}, "ground_state": {"method": "r²SCAN", "program": "dft", "energy_above_hull_meV_per_atom": 38, "magnetic_order": "none"}, "notes_on_the_results": {"notes": ["The plasma frequency is 5.56 eV in the ab plane and 1.85 along c, with a root mean square of 4.67. On their own k-mesh, these sums have 0.19 states per eV and atom at the Fermi level.", "The resistivity times λ is 17.2 × 10⁻¹⁶ Ω m² in the ab plane and 102 along c, with a harmonic mean of 23.8.", "The remaining notes are on the crystal's structure and ground state.", "The crystal's relaxation began in space group Imm2 with 5 atoms in the primitive cell, and ended within 0.03 Å of the higher symmetry of space group I4mm."]}, "run_times": {"this_property": ["r²SCAN single point with band energies, 4 runs (5 atoms, 400 k-points): from 18 s (bands at 66 k-points) to 42 s (bands at 320 k-points) on 4 vCPUs (AMD EPYC), summing to 2.1 min.", "r²SCAN single point with band energies (5 atoms, 400 k-points, bands at 399 k-points): 21 s on 16 vCPUs (AMD EPYC).", "BoltzTraP2, band interpolation and Boltzmann transport, 3 runs (5 atoms, 4 bands): from 15 s (66 irreducible k-points) to 21 s (180 irreducible k-points) on 4 vCPUs (AMD EPYC), summing to 51 s.", "Together these used 17 vCPU-minutes."]}}